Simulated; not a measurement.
{"formula": "CaTe", "space_group": "Fm-3m", "property": "the gap and the moments in a hybrid functional", "method": {"name": "a hybrid functional, starting from the crystal as relaxed in r²SCAN+rVV10", "program": "dft", "settings": {"hybrid": "B3LYP"}, "run_in": "B3LYP", "as_run": ["The DFT code calculated the crystal as relaxed in r²SCAN+rVV10, with no atom moved, in B3LYP, which has 20% exact exchange at every range, with parameters fitted to molecules."], "in_general": "Bands and any moments are made self-consistent in the hybrid from the ground state's magnetic order, with atoms held and without spin–orbit coupling. The less a crystal screens, the more exact exchange it needs. In our tests against 125 nonmagnetic solids' measured gaps, HSE06 was mostly nearer where PBE0 gave under 5 eV, which averaged 0.5 too wide. PBE0 was nearer above. Beyond 6.5 eV both fell short. The DFT code gives the levels and the moments, and our own scripts find the band edges among them.", "caveats": ["Spin–orbit coupling, which is left out, may narrow this gap. In our tests on 257 tellurides, pooled over methods from PBE and r²SCAN to hybrids and G₀W₀, it took 0.2 eV off the gap in the median, and up to 0.6."]}, "notes": ["The DFT code calculated the crystal as relaxed in r²SCAN+rVV10, with no atom moved, in B3LYP, which has 20% exact exchange at every range, with parameters fitted to molecules."], "values": {"band_gap_by_B3LYP_in_eV": 2.81}, "structure": {"cell": {"a": 6.348}, "sites": [["Ca", "4a", 0, 0, 0], ["Te", "4b", 0.5, 0.5, 0.5]], "relaxed_in": "r²SCAN+rVV10", "starting_structure": "a measured one from the Crystallography Open Database"}, "notes_on_the_results": {"notes": ["Band gap (B3LYP): 2.81 eV, indirect, from Γ to X. The least direct gap is 3.99 eV, at X. Spin–orbit coupling, which is left out, may narrow this gap. In our tests on 257 tellurides, pooled over methods from PBE and r²SCAN to hybrids and G₀W₀, it took 0.2 eV off the gap in the median, and up to 0.6. r²SCAN+rVV10's own gap is 1.88 eV, and its least direct gap is 3.01 eV."]}, "run_times": {"this_calculation": ["B3LYP single point with band energies (2 atoms, 5×5×5 k-mesh, bands at 1 k-point): 4 s on 16 vCPUs (AMD EPYC)."]}}